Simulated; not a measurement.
{"material": "amorphous Hf₂Si₂O₅N₂", "defect": "interstitial F", "method": "These results are calculated by density functional theory, in the hybrid HSE06 unless a key names another functional. The film is modelled by 6 periodic cells, with no surface, which were chosen from 12 for a low energy, a wide gap and few dangling bonds. First the learned potential PET-MAD-S 1.6 quenched them from the melt at about 70 K/ps, with springs to keep hot anions from pairing. r²SCAN then aged each by keeping whichever of over 100 local disturbances lowered it, and r²SCAN+rVV10 relaxed it to zero stress. Plain r²SCAN then relaxed its atoms once more. Each site is a random hollow of a cell. The film only relaxes about the defect, and isn't melted or annealed with it, so an impurity that was there during growth may be bonded otherwise. The search can move the defect by a bond or more, and to another place at each charge. Our plane-wave PAW DFT code relaxed each charge at fixed volume and spin, first in r²SCAN (500 eV) from distorted starts and from the neighbouring charges' structures, and then in HSE06 (450 eV) from the best of those, at Γ. Spin–orbit coupling and zero-point motion are left out. Charged cells have Kumagai and Oba's correction, and vertical levels that of Gake et al., both in our own code, with the film's dielectric constants from perturbation theory in r²SCAN, at Γ in one to three of its cells.", "known_error": "In our tests, mostly on vacancies, H and main-group guests in oxides and nitrides, a site's thermodynamic level in HSE06 moved by 0.05 eV in VASP at the same structures (root mean square), by 0.2 in a cell four times as large, and by 0.2 with 60% more starts, which moved a mean of six sites by 0.1. Most hardly moved, and a few by 1 eV or more. Those starts moved HSE06's vertical levels by 0.4 eV, and formation energies in both HSE06 and r²SCAN by 0.2, apart from two sites in Si₃N₄. Where we compared them, HSE06's gaps of such cells lay from about 1.5 eV under measured ones (SiO₂ and AlN) to about 1 over (Nb₂O₅), so whether a level near an edge is in a real film's gap isn't settled.", "check_against_measurements": "We found no measured level of an identified defect in an amorphous nitride. In HSE06, eleven vertical levels in amorphous oxides were 0.9 eV from measured absorption, photoemission and detrapping energies (root mean square), which misses our bar of 0.6, though an absorption also has the attraction that these leave out. The error in a change was 1.2 eV, against 2.1 for predicting none. HSE06's thermodynamic levels in two silicate glasses failed against redox potentials in melts: under 80% of pairs were in order, and changes were worse than predicting none. A melt compensates each charge and these cells don't, and the errors follow the defect's charge, by about 1 eV for each unit.", "definitions": "A level is the Fermi level at which two relaxed charges are equal in energy, whatever barrier lies between them. A vertical level keeps the atoms of its first charge, and has no attraction between electron and hole. Each method's edges are its own highest filled and lowest empty levels of the same cell with nothing added. They can be tail states, and they and the film's own traps can lie on the miscoordinated atoms that a fast quench leaves. U is the level at which a charge gains an electron less that at which it loses one. It is given only at sites where every carrier is on or beside the defect, so its mean needn't be the difference of the mean levels. A carrier counts as spread if under about half of it lies in a sphere of 15 atoms' volume. So small a cell can't hold a shallow, hydrogen-like state. A state with no unpaired electron is spin-restricted. Each method has its own state of each charge, which is the lowest that it found, except that one with a spread carrier has to be 0.7 eV lower to count, and one with a carrier trapped elsewhere 0.5 eV. Charges that weren't tried can be lower, as the film itself can trap further carriers. A bond is any contact within 0.45 Å of the covalent radii's sum that no third atom bridges at over 80°. Formation energies have the Fermi level at the method's own valence edge, and exchange atoms with F₂ molecules. They leave out what the glass itself gained, where undoing the defect shows a gain. An atom's spin or share is that in its Voronoi cell.", "charges_tried": ["0", "−1"], "site": "5 of 6", "place_angstrom": [4.14, 6.46, 11.26], "the_host_cells_atoms_by_number_of_bonds_in_r2scan": {"Hf": {"4": 2, "5": 2, "6": 10, "7": 6}, "N": {"3": 11, "4": 8, "5": 1}, "O": {"2": 23, "3": 24, "4": 3}, "Si": {"4": 20}}, "structure_before_relaxing_made_from_the_r2scan_host": {"lattice_angstrom": [[10.618, -0.481, -0.106], [-0.513, 11.614, -0.284], [-0.089, -0.256, 11.61]], "positions_angstrom": {"Hf1": [6.09, 10.87, 4.7], "Hf2": [5.88, 0.7, 11.68], "Hf3": [9.76, 3.67, 6.21], "Hf4": [1.76, 4.45, 9.17], "Hf5": [2.47, 8.96, 8.69], "Hf6": [9.91, 1.91, 2.24], "Hf7": [1.46, 0.13, 4.27], "Hf8": [2.86, 9.08, 4.97], "Hf9": [1.27, 7.53, 0.09], "Hf10": [4.61, 1.4, 3.72], "Hf11": [6.99, 8.47, 8.68], "Hf12": [1.08, 6.0, 3.4], "Hf13": [9.9, 6.25, 8.95], "Hf14": [1.81, 0.58, 9.73], "Hf15": [5.32, -0.4, 8.41], "Hf16": [8.43, -0.03, 9.3], "Hf17": [5.89, 6.72, 4.88], "Hf18": [1.42, 6.44, 6.51], "Hf19": [10.07, 9.62, 10.82], "Hf20": [10.38, 9.17, 7.0], "N21": [6.14, 7.63, 6.65], "N22": [10.36, 0.13, 10.39], "N23": [6.43, 0.44, 9.86], "N24": [4.68, 5.22, 5.79], "N25": [2.71, 1.22, 2.49], "N26": [1.7, 9.86, 3.48], "N27": [3.56, 3.17, 3.98], "N28": [1.33, 4.07, 2.5], "N29": [8.08, 9.82, 10.1], "N30": [0.23, 5.09, 7.69], "N31": [3.77, 3.9, 9.77], "N32": [4.62, 10.05, 6.0], "N33": [8.84, 2.13, 9.4], "N34": [4.44, 7.88, 3.98], "N35": [3.41, 7.6, 6.94], "N36": [6.13, 10.68, 0.53], "N37": [3.26, 1.52, 11.28], "N38": [-0.24, 3.24, 0.46], "N39": [10.15, 5.33, 4.83], "N40": [0.63, 1.97, 3.83], "O41": [10.26, 7.29, 3.1], "O42": [2.8, 5.41, 7.72], "O43": [8.35, 2.83, 2.98], "O44": [2.47, 7.1, 2.05], "O45": [5.02, 6.34, 1.87], "O46": [7.47, 2.22, 0.49], "O47": [5.77, 5.27, 11.04], "O48": [8.82, 7.84, 8.15], "O49": [6.4, 3.51, 9.19], "O50": [4.63, 1.17, 7.47], "O51": [4.69, 9.06, 8.51], "O52": [9.15, 0.14, 1.98], "O53": [9.87, 9.94, 2.9], "O54": [4.3, 8.8, 1.39], "O55": [5.83, 2.0, 2.27], "O56": [2.04, 4.97, 5.07], "O57": [7.78, 6.66, 4.2], "O58": [4.47, 3.91, 0.88], "O59": [8.12, 3.71, 7.21], "O60": [2.02, 1.0, 7.81], "O61": [5.23, 5.86, 8.55], "O62": [1.74, 7.43, 4.76], "O63": [2.45, 8.1, 10.43], "O64": [8.56, 4.93, 9.47], "O65": [5.99, 1.1, 5.02], "O66": [6.79, 4.5, 1.77], "O67": [2.13, 4.4, -0.09], "O68": [7.2, 9.95, 3.24], "O69": [10.13, 1.73, 6.39], "O70": [0.36, 5.96, 1.21], "O71": [8.37, 9.26, 0.91], "O72": [1.72, 9.71, 6.63], "O73": [3.01, 10.9, 9.09], "O74": [3.08, 0.7, 5.34], "O75": [7.27, -1.31, 8.09], "O76": [9.26, 10.97, 7.5], "O77": [0.87, 5.91, 10.16], "O78": [10.39, 10.8, 5.43], "O79": [0.55, 10.12, 9.12], "O80": [3.05, 3.07, 6.58], "O81": [-0.44, 8.03, 10.62], "O82": [4.67, 10.92, 3.02], "O83": [0.99, 2.65, 9.65], "O84": [9.69, 7.99, 5.55], "O85": [0.76, 7.8, 7.92], "O86": [1.76, -0.21, 0.22], "O87": [0.51, 9.14, 1.12], "O88": [6.41, 8.04, 10.59], "O89": [8.33, -0.1, 5.69], "O90": [3.76, 11.34, 0.65], "Si91": [7.13, 2.93, 1.91], "Si92": [9.35, 6.81, 4.5], "Si93": [3.2, 1.47, 6.83], "Si94": [5.55, 5.13, 0.95], "Si95": [10.17, 1.83, 10.39], "Si96": [4.04, 7.54, 2.38], "Si97": [8.38, 10.25, 2.23], "Si98": [0.35, 9.21, 2.73], "Si99": [4.81, 8.63, 6.88], "Si100": [9.75, 0.18, 6.35], "Si101": [8.0, 3.52, 8.86], "Si102": [7.07, 9.29, 11.37], "Si103": [0.84, 4.42, 0.93], "Si104": [4.27, 6.06, 7.24], "Si105": [4.78, 10.32, 1.49], "Si106": [3.4, 3.22, 11.27], "Si107": [2.08, 2.71, 3.21], "Si108": [3.43, 4.12, 5.36], "Si109": [5.3, 4.61, 9.61], "Si110": [2.92, 0.67, 0.92], "F111": [4.14, 6.46, 11.26]}}, "gap_in_hse06_ev": 4.62, "gap_in_r2scan_ev": 3.65, "levels": [{"charges": "0/−1", "above_valence_edge_in_hse06_ev": 0.84, "below_conduction_edge_in_hse06_ev": 3.78, "above_valence_edge_in_r2scan_ev": 0.34, "notes_on_hse06": ["Here a carrier lies mainly on the film's atoms beyond the defect's first neighbours at charge 0, in a trap that the film has anyway or that the defect made."]}], "states_in_hse06": [{"charge": "0", "unpaired_electrons": 1, "carriers": "some trapped elsewhere in the film", "lowest_of_the_charges_tried_at_fermi_levels": "below 0.84 eV", "formation_energy_in_hse06_ev": -1.86, "formation_energy_in_r2scan_ev": -2.27, "bonds_of_the_added_F": "Hf at 1.96 Å", "atoms_with_most_spin": [{"atom": "N22", "spin": 0.77, "from_the_added_atom_angstrom": 6.7, "bonds": "Si at 1.74, Hf at 2.22, Hf at 2.23, Hf at 2.61 Å"}], "other_minima": [{"uncorrected_energy_over_this_in_hse06_ev": 0.16, "unpaired_electrons": 1}], "unpaired_electrons_tried_in_either_method": [1], "starts": {"HSE06": 3, "r²SCAN": 16}, "largest_force_ev_per_angstrom": 0.024, "relaxed_positions_of_atoms_that_moved_over_0.15_angstrom": {"Hf9": [1.58, 7.44, 0.1], "Hf19": [10.2, 9.38, 10.8], "O44": [2.49, 7.09, 2.24], "O45": [5.1, 6.32, 2.01], "O63": [2.19, 8.52, 10.42], "O67": [2.07, 4.25, -0.11], "O68": [7.28, 10.08, 3.29], "O89": [8.23, -0.04, 5.85], "F111": [3.24, 6.34, 11.46]}}, {"charge": "−1", "unpaired_electrons": 0, "lowest_of_the_charges_tried_at_fermi_levels": "above 0.84 eV", "formation_energy_in_hse06_ev": -1.02, "formation_energy_in_r2scan_ev": -1.93, "correction_included_in_hse06_ev": 0.09, "bonds_of_the_added_F": "Hf at 1.97 Å", "other_minima": [{"uncorrected_energy_over_this_in_hse06_ev": 0.2, "unpaired_electrons": 0}], "unpaired_electrons_tried_in_either_method": [0], "starts": {"HSE06": 2, "r²SCAN": 11}, "largest_force_ev_per_angstrom": 0.015, "relaxed_positions_of_atoms_that_moved_over_0.15_angstrom": {"Hf9": [1.53, 7.49, 0.08], "O44": [2.48, 7.12, 2.28], "O45": [5.08, 6.33, 2.03], "O63": [2.27, 8.47, 10.4], "F111": [3.19, 6.33, 11.53]}}]}